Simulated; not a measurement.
{"formula": "SrFePuO6", "space_group": "P-31c", "property": "orbital make-up of the electronic states", "method": {"name": "r²SCAN+U (U = 2.5 eV on Fe and 1 eV on Pu), with Löwdin's projections of the states", "program": "dft", "known_error": "We haven't tested it with a U on an f shell, and without a U another choice of orbitals often changes a share by 10 to 60% of itself, and typically moves a centre by 0.1 eV, or by 0.3 for an early metal's d and 0.7 for a metal's p."}, "notes": ["The DFT code projects the states on free atoms' orbitals, made orthogonal by Löwdin's method, and our own script averages over energy, so counts and shares are approximate.", "A shell's centre is the mean energy of the middle 80% of its filled states, over all its element's atoms, and its marks are the means around their 10% and 90% points. Its count includes its share of the bonds, so a formally empty shell has one too.", "What a shell has below the lowest energy that is counted, as in the 2s bands of N, O and F, is left out, so its count can be short.", "Energies are from the valence-band top, and states are counted down to −12 eV. A shell may have gaps between its marks, so its centre is a mean and needn't be a level. Weight in a distant band can pull a mark far out, and the centre too.", "The U lowers the filled states of the shell that it acts on and raises the empty ones, so these figures depend on its size.", "In reality the 5f states of Pu are much changed by spin–orbit coupling and by correlation, which are left out, so their figures are only a rough guide.", "The shares of the highest filled and the lowest empty state are means over any states that are degenerate with them. Those within 0.3 eV can differ, since a flatter band nearby can outweigh that state.", "The rest of the states lies in shells that aren't named, such as most elements' outer s, or in no orbital, as between the atoms. Most metals' empty p shells aren't projected on, so their neighbours' counts and shares take in part of that weight.", "The empty d shell of Sr is projected on for the shares, and not for the counts.", "The d shells of Sr and Pu are wide enough to take in part of the neighbours' states, so their weight in the filled states can be too high.", "The remaining notes are on the crystal's structure and ground state.", "In our tests on oxides, the gap in r²SCAN with a U missed measured ones by 0.5 eV on average, and was about as often too wide as too narrow.", "With spin–orbit coupling a gap in r²SCAN+U is usually too narrow, so it needn't be nearer the real one than the gap without.", "r²SCAN+U can choose the wrong magnetic order, or give one to a crystal that really has none."], "caution": "The crystal's structure or ground state is in some doubt; see the notes after the results.", "values": {"filled_shells": {"Fe 3d": {"electrons_per_atom": 5.6, "centre_eV": -5.58, "lower_mark_eV": -6.4, "upper_mark_eV": -1.7}, "Pu 6d": {"electrons_per_atom": 1.6, "centre_eV": -3.72, "lower_mark_eV": -5.1, "upper_mark_eV": -2.2}, "Pu 5f": {"electrons_per_atom": 4.7, "centre_eV": -2.13, "lower_mark_eV": -3.5, "upper_mark_eV": -0.9}, "O 2p": {"electrons_per_atom": 4.7, "centre_eV": -2.41, "lower_mark_eV": -4.3, "upper_mark_eV": -0.6}}, "shares_within_0.3_eV_of_the_valence_band_top_percent": {"O 2p": 75, "Fe 3d": 14, "Pu 5f": 5, "Sr 4d": 1, "the rest": 4}, "shares_within_0.3_eV_of_the_conduction_band_bottom_percent": {"Pu 5f": 75, "O 2p": 18, "Fe 3d": 4, "Sr 4d": 1, "the rest": 3}, "shares_of_the_highest_filled_state_percent": {"O 2p": 78, "Fe 3d": 15, "Pu 5f": 3, "the rest": 4}, "shares_of_the_lowest_empty_state_percent": {"Pu 5f": 81, "O 2p": 13, "Sr 4d": 1, "the rest": 4}, "other_spins_edge_below_the_valence_band_top_eV": 0.33, "other_spins_edge_above_the_conduction_band_bottom_eV": 0.2, "top_and_bottom_have_opposite_spins": false}, "structure": {"cell": {"a": 5.336, "c": 10.714}, "sites": [["Sr", "2b", 0, 0, 0], ["Fe", "2c", "1/3", "2/3", 0.25], ["Pu", "2d", "2/3", "1/3", 0.25], ["O", "12i", 0.004, 0.3709, 0.648]], "relaxed_in": "r²SCAN+U (U = 2.5 eV on Fe and 1 eV on Pu)", "starting_structure": "a calculated one from the Alexandria database"}, "ground_state": {"method": "r²SCAN+U", "program": "dft", "energy_above_hull_meV_per_atom": 101, "magnetic_order": "ferromagnetic", "kind_of_order_is_decided_in_this_method": false}, "notes_on_the_results": {"notes": ["The remaining notes are on the crystal's structure and ground state.", "The ground state's moments on plutonium are the spins alone, without the orbital moments that spin–orbit coupling brings. The real moments on plutonium, and their order, may be quite different, or they may vanish.", "The magnetic order is undecided, since the lowest states are too close to rank with confidence.", "The electrons with a U may settle in several states, and this is the lowest that a search found in this cell."]}, "run_times": {"this_property": ["r²SCAN+U single point with density of states, 2 runs (18 atoms, 108 k-points, 864-point k-mesh for the density of states, spin-polarised): 52 to 67 s each on 16 vCPUs (Intel Xeon).", "Of these, the runs added for the analysis of the shells (methods run: r²SCAN+U) used 18 vCPU-minutes.", "Of these, the runs added for the analysis of the band edges (methods run: r²SCAN+U) used 14 vCPU-minutes.", "A calculation may also rest on runs that weren't added for it."]}}